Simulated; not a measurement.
{"formula": "Sr2RhAs2", "space_group": "C2/m", "property": "relaxed structure and formation energy", "method": {"name": "r²SCAN+rVV10", "program": "dft"}, "notes": ["A learned potential took the relaxation's first steps, and DFT finished it. No distortion of lower symmetry was looked for, except any that an order of spins or orbitals brings, so the crystal may be unstable against one.", "The hull is built from a list of measured and predicted phases of these elements, in the same method. Most of those were relaxed by a learned potential and then loosely by DFT, which in a few left the potential's cell as it was.", "In our tests the cohesive energies of 22 transition metals missed by 0.4 eV per atom on average, and a compound carries its elements' errors in proportion.", "The states at the Fermi level are averaged over about 0.1 eV.", "A label such as Sr1 counts that element's sites, in the structure's order.", "The formation energy is relative to fcc Sr (ferromagnetic in r²SCAN+rVV10, unlike the real metal; the moments lower that metal by about 8 meV per Sr atom), fcc Rh and grey As.", "Our list of phases has no other structure of this formula, so none was compared."], "structure": {"cell": {"a": 11.549, "b": 4.267, "c": 11.529, "beta": 120.04}, "sites": [["Sr", "4i", 0.0105, 0, 0.1551], ["Sr", "4i", 0.1666, 0, 0.6052], ["Rh", "4i", 0.2962, 0, 0.1434], ["As", "4i", 0.3145, 0, 0.9295], ["As", "4i", 0.4745, 0, 0.6479]], "relaxed_in": "r²SCAN+rVV10", "before_relaxation": {"source": "a calculated one from the Alexandria database", "space_group": "C2/m", "cell": {"a": 11.629, "b": 4.324, "c": 11.605, "beta": 119.72}, "sites": [["Sr", "4i", 0.0081, 0, 0.1565], ["Sr", "4i", 0.1691, 0, 0.6062], ["Rh", "4i", 0.294, 0, 0.1457], ["As", "4i", 0.3163, 0, 0.9324], ["As", "4i", 0.477, 0, 0.6463]]}}, "values": {"formation_energy_eV_per_atom": -1.025, "energy_above_hull_meV_per_atom": 106, "cohesive_energy_eV_per_atom": 4.19, "band_gap_eV": 0.0, "states_at_fermi_level_per_eV_per_atom": 0.53, "unenhanced_sommerfeld_coefficient_mJ_per_K2_per_mol_of_atoms": 1.24, "density_g_per_cm3": 5.78, "volume_Å3_per_atom": 24.59, "magnetic_order": "none", "dimensions_of_bonding": 3, "is_polar": false, "nearest_neighbours_Å": {"Rh–As": 2.41, "Sr–As": 3.06}, "neighbours": {"Sr1": "7 As at 3.06 to 3.40 Å and 3 Rh (2 at 3.22 and 1 at 3.37 Å)", "Sr2": "6 As at 3.24 to 3.34 Å [distorted SrAs₆ trigonal prism]", "Rh": "4 As (2 at 2.41, 1 at 2.53 and 1 at 2.58 Å) [RhAs₄, with angles of 87, 111, 117 and 124°]", "As1": "3 Rh (2 at 2.41 and 1 at 2.58 Å) and 6 Sr at 3.24 to 3.40 Å", "As2": "1 Rh at 2.53 Å and 7 Sr at 3.06 to 3.34 Å"}, "shortest_distances_of_other_pairs_Å": {"Sr–Sr": 3.37, "Rh–Rh": 3.62}, "lowest_mixture_of_other_formulas": [{"formula": "Sr5As4", "space_group": "Cmce", "share_of_atoms": 0.571, "formation_energy_eV_per_atom": -1.361, "structure_is_by_analogy": true}, {"formula": "Sr6Rh30As19", "space_group": "P-3", "share_of_atoms": 0.268, "formation_energy_eV_per_atom": -0.729, "structure_is_from": "the Materials Project"}, {"formula": "SrRhAs", "space_group": "P2_13", "share_of_atoms": 0.161, "formation_energy_eV_per_atom": -0.986, "structure_is_from": "OQMD"}], "energy_above_that_mixture_meV_per_atom": 106}, "notes_on_the_results": {"notes": ["Through its 7 As, Sr1 shares faces with 4 Sr and 3 Rh, edges with 7 Sr and 1 Rh, and corners with 10 Sr and 6 Rh. Through its 6 As, Sr2 shares faces with 2 Sr, edges with 9 Sr and 2 Rh, and corners with 10 Sr (Sr–As–Sr 133 to 158°) and 4 Rh. Through its 4 As, Rh shares faces with 3 Sr, edges with 3 Sr and 2 Rh, and corners with 10 Sr and 2 Rh (Rh–As–Rh 124°).", "No lower state came from starting with parallel or opposed spins."], "on_the_method": {"known_error": "On compounds with a large volume per atom in our tests, it missed measured formation enthalpies by 0.06 eV per atom and volumes by 1.7% on average. Its competing phases and elements may have used any of our builds. Put on one zero, their energies agreed within 0.13 meV per atom in nine of ten, but about one magnetic run in fifty ended in another state."}}, "run_times": {"relaxation_and_ground_state": ["The learned potential PET-MAD, first guess at the structure, which DFT may not use (10 atoms): 12 s on 4 vCPUs (AMD EPYC).", "r²SCAN+rVV10 single point, 4 runs (10 atoms): from 17 s (135 k-points, light settings) to 23 s (144 k-points, light settings) on 4 vCPUs (Intel Xeon), summing to 86 s.", "r²SCAN+rVV10 single point, 9 runs: from 7 s (10 atoms, 135 k-points, spin-polarised, light settings) to 31 s (20 atoms, 72 k-points, spin-polarised, light settings) on 16 vCPUs, summing to 3.0 min.", "r²SCAN+rVV10 relaxation (10 atoms, 196 k-points, 6 steps): 31 s on 16 vCPUs (Intel Xeon).", "r²SCAN+rVV10 single point with band energies (10 atoms, 225 k-points, bands at 276 k-points): 25 s on 16 vCPUs (Intel Xeon).", "Together these used 69 vCPU-minutes."]}}